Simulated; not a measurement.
{"formula": "Ge", "space_group": "Fd-3m", "property": "a dopant's or impurity's charge states, levels and formation energy", "of": {"defect": "interstitial Co"}, "series": ["Guests between the atoms in Ge (Fd-3m)", "Co between the atoms in different crystals"], "results": {"r²SCAN": {"method": {"name": "r²SCAN supercell at one k-point, searched from several starting structures in PBEsol, corrected for its size, and set against HSE06's band edges, with the energies of the states that are stable or nearly so from a larger supercell of 128 atoms at four k-points", "program": "VASP 6.6.1 for the supercells and the alignment of the band edges, and our DFT code for the host's permittivities, gap in HSE06 and competing phases, with our own scripts for the search, the relaxations and the size correction", "known_error": "As it's run here, against 10 measured levels of interstitials (all in Si or Ge), this method was 0.08 eV off on average, or 7% of the gap (18% at worst), where guessing mid-gap is 27% off. Any that it didn't find in the gap (2) count as at its edge. That passed our mark. For impurities of all sorts it missed our pass mark in Ge, since it lacked over a fifth of the levels and it often mistook the change from one guest to another: 29 levels were 24% of the gap off on average, and mostly too high. The tests of the method as it's run here weren't blind: the calculation, and our rules for which values count, were refined after results on those cases had been seen, though nothing was fitted to them. Formation energies were checked only for 8 interstitial 3d metals in Si, and were 0.43 eV (16%) from measured ones on average, and mostly too low.", "formation_energies": "They are VASP's, all lowered by 0.05 eV, which is our DFT code's difference from it on single points at a charge of +1, each with its own elements. That is because VASP's PAW files here are lighter."}, "values": {"host_band_gap_in_HSE06_eV": 0.76, "stable_charges": [1, 0], "transition_levels": [{"charges": "+1/0", "above_valence_band_eV": 0.54, "below_conduction_band_eV": 0.22}], "formation_energy_with_fermi_level_at_valence_band_top_eV": {"+2": 2.34, "+1": 2.02, "0": 2.56, "-1": 3.41}, "formation_energy_with_fermi_level_in_mid_gap_eV": 2.4, "growth_for_these_energies": {"favours_the_defect": "most", "chemical_potentials_from_elements_at_0_K_eV": {"Co": -0.25}, "in_equilibrium_with": ["solid CoGe (structure by analogy)"]}, "unpaired_electrons": {"+1": 2, "0": 1}}, "bader_charges": {"method": "Bader's partition of r²SCAN's density in our DFT code, on VASP's structures and spins, in units of e. They are usually much smaller than formal charges.", "by_the_cell's_charge": {"+1": {"guest": 0.37, "nearest_neighbours": [{"element": "Ge", "count": 10, "mean_charge": -0.04, "in_the_perfect_crystal": 0.0}]}, "0": {"guest": 0.09, "nearest_neighbours": [{"element": "Ge", "count": 6, "mean_charge": -0.05, "in_the_perfect_crystal": 0.0}]}}}, "second_code": {"method": "Our DFT code repeated the stable states in r²SCAN as single points on VASP's structures and spins, with its own PAW files and its own energies of the elements. It then searched each for a lower electronic state, with the spin free and the atoms held. The structures, the band edges, any change in a larger supercell and any hydrogen-like estimate are taken from the first calculation, so those aren't checked.", "levels_above_valence_band": {"(+1/0)": {"VASP_eV": 0.54, "dft_eV": 0.56, "difference_as_percent_of_the_gap": 3.0}}, "formation_energy_from_the_elements_in_mid_gap": {"VASP_eV": 2.2, "dft_eV": 2.15, "difference_as_percent": -2.2}, "search_by_charge": {"+1": "It found no state more than 0.05 eV lower.", "0": "It found no state more than 0.05 eV lower."}}}, "HSE06": {"method": {"name": "HSE06 supercell at one k-point, with the atoms relaxed from where r²SCAN left them after a search in PBEsol, and corrected for its size, with r²SCAN's changes of energy in a larger supercell of 128 atoms at four k-points", "program": "Our DFT code, after the semilocal runs in VASP 6.6.1, with our own scripts for the search, the relaxations and the size correction", "known_error": "As it's run here, against 9 measured levels of interstitials (all in Si or Ge), this method was 0.13 eV off on average, or 12% of the gap (28% at worst), where guessing mid-gap is 26% off. Any that it didn't find in the gap (2) count as at its edge. That missed our pass mark, since it lacked over a fifth of the levels. It gave no value for 1 more. For impurities of all sorts it missed our pass mark in Ge, since it lacked over a fifth of the levels and it often mistook the change from one guest to another: 30 levels were 24% of the gap off on average, and mostly too high. The tests of the method as it's run here weren't blind: the calculation, and our rules for which values count, were refined after results on those cases had been seen, though nothing was fitted to them."}, "values": {"host_band_gap_eV": 0.76, "stable_charges": [1, 0], "further_charges_may_be_stable": true, "transition_levels": [{"charges": "+1/0", "above_valence_band_eV": null, "below_conduction_band_eV": null}]}}, "DD-RSH-CAM": {"method": {"name": "DD-RSH-CAM supercell at one k-point, with the atoms relaxed from where r²SCAN left them after a search in PBEsol, and corrected for its size, with r²SCAN's changes of energy in a larger supercell of 128 atoms at four k-points", "program": "Our DFT code, after the semilocal runs in VASP 6.6.1, with our own scripts for the search, the relaxations and the size correction", "known_error": "As it's run here, against 9 measured levels of interstitials (all in Si or Ge), this method was 0.23 eV off on average, or 20% of the gap (54% at worst), and mostly too high, where guessing mid-gap is 26% off. Any that it didn't find in the gap (2) count as at its edge. That missed our pass mark, since it lacked over a fifth of the levels. It gave no value for 1 more. For impurities of all sorts it missed our pass mark in Ge, since it lacked over a fifth of the levels and it often mistook the change from one guest to another: 30 levels were 23% of the gap off on average, and mostly too high. The tests of the method as it's run here weren't blind: the calculation, and our rules for which values count, were refined after results on those cases had been seen, though nothing was fitted to them."}, "values": {"host_band_gap_eV": 0.71, "stable_charges": [1, 0], "further_charges_may_be_stable": true, "transition_levels": [{"charges": "+1/0", "above_valence_band_eV": null, "below_conduction_band_eV": null}]}}}, "agreement": "The functionals r²SCAN, HSE06 and DD-RSH-CAM agree that this defect can turn positive (a donor level), and that it is stable at a charge of +1 and 0. A level counts here however deep it is, and needn't dope the crystal. Further charges may be stable in HSE06 and DD-RSH-CAM. No level has a value in two of them. Levels that aren't settled in HSE06 and DD-RSH-CAM are left out of this comparison, and may differ more. These results aren't independent: the hybrids start from r²SCAN's structures and spins, or from each other's, and try no other charge, and r²SCAN takes HSE06's band edges.", "formation_energy_from_the_elements_in_mid_gap": {"about": "The guest comes from its element at 0 K, and any atom that it replaces returns to its own, so no compound limits their chemical potentials. The Fermi level is in the middle of HSE06's gap, and each method has its own lowest charge there. The elements have r²SCAN's structures and magnetic orders in each method, but for weak moments and moves worth under 0.05 eV, and any change that r²SCAN found in a larger supercell is added in each. Unless it's noted otherwise, the r²SCAN and rev-vdW-DF2 values are VASP's, shifted by our DFT code's difference from it on single points in r²SCAN. The HSE06 value comes from the same code and supercells as its levels, with no dispersion forces. The rev-vdW-DF2 value comes from single points in VASP on r²SCAN's structures and spins, at each charge within 0.5 eV of the lowest in r²SCAN. HSE06's and rev-vdW-DF2's formation energies haven't been checked against measurements. The charge in mid-gap is +1 in r²SCAN, 0 in rev-vdW-DF2.", "r²SCAN": {"program": "VASP, shifted towards our DFT code", "charge": 1, "energy_eV": 2.15}, "HSE06": {"no_value": "It isn't settled in this method."}, "rev-vdW-DF2": {"program": "VASP, shifted towards our DFT code", "charge": 0, "energy_eV": 2.29}, "agreement": {"on_the_sign": "they agree", "spread_eV": 0.14, "spread_as_percent_of_the_mean_size": 6}}, "explaining_quantities": {"about": "These are for the first supercell, and the charges that came out stable, except those whose energy is only an estimate. Each functional relaxes from the last one's structure, and stops once it's predicted to gain under 8 meV more (16 in r²SCAN, after its first step), so distances may be a few hundredths of an Å off its own minimum, or still the last one's. One k-point can split bonds that should be equal, by as much as 6% for a soft centre in a narrow gap, and so a splitting of that size doesn't show a real distortion. A guest's move off its site may be false too. Orbitals are Kohn–Sham ones at the supercell's one k-point, which misses the band edges, and count from that functional's own valence-band top with no correction for the cell's charge, so they aren't transition levels. The nearest atoms needn't all be bonded.", "host_band_edges_on_r²SCAN's_structure_with_the_mean_potentials_aligned": {"r²SCAN": {"valence_band_top_eV": 0.0, "conduction_band_bottom_eV": 0.39}, "HSE06": {"valence_band_top_eV": -0.14, "conduction_band_bottom_eV": 0.62}}, "host_static_permittivity_in_r²SCAN_principal_values": [17.6, 17.6, 17.6], "r²SCAN": {"moments_and_shares": "within VASP's atomic spheres", "by_charge": {"+1": {"nearest_atoms_Å": {"Ge": [2.43, 2.53, 2.53, 2.56, 2.8, 2.8, 2.82, 2.88, 2.91, 2.91]}, "largest_move_of_a_host_atom_Å": 0.06, "the_cell's_moment_μB": 2, "moment_on_the_guest_μB": 1.78, "highest_filled_orbital": {"eV": -0.2, "percent_on_the_guest": 9}, "lowest_empty_orbital": {"eV": 0.74, "percent_on_the_guest": 58}}, "0": {"nearest_atoms_Å": {"Ge": [2.41, 2.41, 2.42, 2.42, 2.43, 2.43]}, "largest_move_of_a_host_atom_Å": 0.07, "the_cell's_moment_μB": 1, "moment_on_the_guest_μB": 1.15, "highest_filled_orbital": {"eV": 0.17, "percent_on_the_guest": 49}, "lowest_empty_orbital": {"eV": 0.86, "percent_on_the_guest": 63}}}}, "HSE06": {"moments_and_shares": "Hirshfeld's and Voronoi's, in our DFT code", "by_charge": {"+1": {"is_settled": false, "nearest_atoms_Å": {"Ge": [2.47, 2.54, 2.54, 2.57, 2.82, 2.82, 2.85, 2.88, 2.9, 2.91]}, "largest_move_of_a_host_atom_Å": 0.08, "the_cell's_moment_μB": 2, "moment_on_the_guest_μB": 1.85, "highest_filled_orbital": {"eV": -0.29, "percent_on_the_guest": 3}, "lowest_empty_orbital": {"eV": 1.22, "percent_on_the_guest": 11}}}}, "DD-RSH-CAM": {"moments_and_shares": "Hirshfeld's and Voronoi's, in our DFT code", "by_charge": {"+1": {"is_settled": false, "nearest_atoms_Å": {"Ge": [2.48, 2.55, 2.55, 2.57, 2.82, 2.82, 2.85, 2.88, 2.91, 2.91]}, "largest_move_of_a_host_atom_Å": 0.09, "the_cell's_moment_μB": 2, "moment_on_the_guest_μB": 1.96, "highest_filled_orbital": {"eV": -0.26, "percent_on_the_guest": 2}, "lowest_empty_orbital": {"eV": 1.1, "percent_on_the_guest": 10}}}}}, "structure": {"host": {"relaxed_in": "r²SCAN", "relaxed_by": "our DFT code", "origin_choice": 2, "cell": {"a": 5.676}, "sites": [["Ge", "8a", 0.125, 0.125, 0.125]], "starting_structure": "a measured one from the Crystallography Open Database"}, "defect_in_r²SCAN": {"supercell_vectors_Å": [[8.515, -8.515, 0.0], [8.515, 0.0, 8.515], [0.0, -8.515, 8.515]], "the_16_nearest_atoms_from_the_guest_by_charge_Å": {"+1": [["Ge", -1.38, 1.39, 1.45], ["Ge", -1.39, -1.5, -1.48], ["Ge", 1.51, 1.4, -1.48], ["Ge", 1.5, -1.5, 1.43], ["Ge", -2.79, -0.08, -0.03], ["Ge", 0.08, 2.8, -0.03], ["Ge", 0.06, -0.05, 2.82], ["Ge", 0.06, -0.06, -2.87], ["Ge", 0.05, -2.9, -0.03], ["Ge", 2.91, -0.05, -0.02], ["Ge", -4.2, 1.37, -1.44], ["Ge", -1.36, 4.21, -1.44], ["Ge", -4.19, -1.49, 1.41], ["Ge", 1.5, 4.2, 1.41], ["Ge", -1.36, -1.48, 4.23], ["Ge", -1.37, 1.38, -4.27]], "0": [["Ge", -2.18, -0.74, 0.72], ["Ge", -0.73, -2.19, -0.72], ["Ge", 0.72, -0.7, -2.2], ["Ge", -0.7, 0.72, 2.2], ["Ge", 0.75, 2.19, 0.72], ["Ge", 2.2, 0.75, -0.72], ["Ge", -2.11, 2.13, -2.12], ["Ge", 2.13, -2.11, 2.12], ["Ge", -3.55, 0.72, -0.69], ["Ge", 0.72, -3.55, 0.7], ["Ge", -0.7, 3.57, -0.69], ["Ge", 3.57, -0.7, 0.7], ["Ge", 0.72, -0.71, 3.57], ["Ge", -0.7, 0.72, -3.57], ["Ge", 2.15, -2.13, -3.53], ["Ge", -2.13, 2.15, 3.53]]}}}, "notes": {"on all the methods": ["Charges from +3 to −3 were calculated, in a supercell of 54 atoms whose images lie 12.0 Å apart. There, at one mean-value k-point, away from Γ, VASP relaxed 94 defect structures with PBEsol, and then, with r²SCAN, the best at each charge that the defect held. A relaxation stops, often at its first step in the second functional, once it is predicted to gain under 4 meV more in the first or 8 meV in the second (16 after its first step), and that gain is counted. One that runs out of steps may have up to 50 meV left. The size correction (after Kumagai and Oba) uses a static permittivity of 17.6. Across a direct gap of only 0.35 eV that permittivity may be too large, and so the correction too small. Of the structures in PBEsol, 48 began from random places, at charges of +2, +1, 0 and −1, and eight of these came to no usable end. Where PBEsol left other forms near the best there, the lowest few were relaxed in r²SCAN too. Last, ten in PBEsol began from the best structure of a nearby charge. That stage, with its finds carried to nearby charges, lowered the first supercell's own state by 0.30 eV at 0 and 0.17 eV at −1. Since the first supercell's size can decide between close structures, two more of them, at a charge of +1, were relaxed in r²SCAN in a larger one too. No clearly lower state came of that.", "Only its likeliest places and some random ones were calculated, so a lower one may have been missed.", "A guest that takes a host atom's site, and leaves that atom between the others, can count as this defect too, but the search often misses such forms. The values aren't compared with those of the two as separate defects, which may cost less.", "Only the nearest neighbours are listed, so longer bonds may be left out.", "Every value leaves out spin–orbit coupling, which in r²SCAN narrows the host's gap by 0.09 eV (26%).", "The host was relaxed with its symmetry kept. On a coarser k-mesh that both codes took, VASP's gap with the supercell's PAW files differs from our DFT code's in HSE06 by −0.033 eV (−4.3%), and in DD-RSH-CAM by −0.028 eV (−4.0%).", "DD-RSH-CAM's share of exact exchange comes from the electronic permittivity in r²SCAN, and wasn't made self-consistent. Fitted to the screening in the random-phase approximation on r²SCAN's bands, its inverse range is 1.20 Å⁻¹.", "On r²SCAN's lattice Ge's conduction-band bottom lies at Γ in r²SCAN, and in HSE06 the valleys at Γ and L are level to within 0.01 eV. A shallow donor's estimate takes the mass at Γ, which is much lighter, so it is too shallow.", "The search can still miss a lower structure. In 91 settled defects of a random sample, twelve further random starting structures at each charge that they held lowered the least energy at some Fermi level by over 0.1 eV in 11, in r²SCAN's first supercell. The median of those falls was 0.4 eV (17% of the gap), and the largest 1.9 eV. Counting unstable charges too, 27 of 424 states fell by over 0.1 eV. This record's values include no such further random structures.", "At a charge of 0 and −1, the stage with random starts replaced the search's earlier state, for a gain of under 0.5 eV. That earlier state didn't go on to any larger supercell or hybrid, where it could be the lower. ", "To scale any error here, 0.1 eV is 13% of this crystal's gap in HSE06. The tests and other runs of ours that the methods' notes cite mostly used earlier builds of the programs."], "on r²SCAN": ["Aligned by the mean electrostatic potential, HSE06's valence-band top lies 0.14 eV below r²SCAN's, and its conduction-band bottom 0.23 eV above r²SCAN's, whose gap is 0.39 eV with the supercell's settings. Unless it is said below, a deep level stays put while those edges move, so its depth changes by that edge's shift.", "With r²SCAN, VASP also relaxed the states that are stable or nearly so in a larger supercell, of 128 atoms whose images lie 16.1 Å apart, and corrected them likewise. That changed their energies by +0.03 eV at +2, −0.02 eV at +1, +0.12 eV at 0 and +0.08 eV at −1. In that cell they and the perfect crystal were last relaxed with four k-points in place of one, which by itself changed their energies by up to 0.08 eV, except that a state with a trapped or a widely spread carrier kept one, and takes that change from a state without it. The results include those changes, while the structures and the relaxation that follows a capture are the first cell's. Any other charge takes the change of the nearest one that was repeated. Counting from the valence-band top, the first cell alone gave (+1/0) at 0.40 eV. A still larger cell might move (+1/0) by up to as much again, either way.", "No negative state was found to be stable in the gap (though the crossing (0/−1) lies only 0.09 eV inside the conduction band).", "At a charge of +1, with two unpaired electrons and 90% of the atoms' spin on one Co, it has 10 Ge at 2.43 to 2.91 Å. At a charge of 0, with one unpaired electron and 90% of the atoms' spin on one Co, it has 6 Ge at 2.42 Å.", "From its element at 0 K, whatever else that would form, it costs 0.25 eV less.", "At a charge of 0 the defect can capture a hole from the valence-band top, which frees 0.53 eV. Its luminescence isn't settled, since in one parabola the forces would account for under half of the relaxation within the cell (as where a bond forms or breaks, or more rarely where one k-point sets the two states' unlike orientations apart in energy). The atoms then move, by 9.1 amu^½ Å in mass-weighted distance. Any error in HSE06's gap passes into these energies.", "Where Co has a partly filled d or f shell, its levels are less sure, since r²SCAN misplaces such a shell.", "These numbers aren't settled, and are only for information. With the Fermi level at the valence-band top, the formation energy came out at 6.96 eV at a charge of −3.", "With the Fermi level at the valence-band top, the formation energy is 5.11 eV at a charge of −2. By these runs that charge is never stable, and in a larger cell the defect may not keep it.", "No formation energy is given at a charge of +3, where the spin that lay lowest in PBEsol had some of its charge in a band, so that the one that was kept may be an excited state.", "At a charge of +2, where it isn't stable, the last carriers may be the band's own, which only so small a cell holds near the defect.", "The chemical potentials rest on energies at 0 K in r²SCAN, by our DFT code, of the elements, the host and any competing phases, each relaxed within its symmetry and searched for lower magnetic states in small cells. Those phases were picked from lists of known and predicted crystals by earlier calculations and learned potentials' estimates, so one may have been missed. Unmeasured cells that seem to be only the host with a little of the guest weren't counted."], "on HSE06": ["Our DFT code then relaxed the perfect cell and ten of the defect's structures in HSE06, on the same lattice. The perfect cell's atoms hardly moved. The valence-band top is the perfect cell's highest level, moved by HSE06's step from its k-point to the true top, and the gap of 0.8 eV is HSE06's by our DFT code.", "At each structure's end our DFT code searched for a lower electronic state, with the net spin free. The atoms were held in that search, so it can miss a state that is lower only once they have moved. At a charge of +3 it found a state 1.27 eV lower, with a net moment of 2.0 μB, which isn't counted, since a carrier is in a band or a wide orbital there, which gains too much by exchange with itself in so small a cell. At a charge of −1 it found a state 0.05 eV lower, with a net moment of 0.0 μB, which isn't counted, since a carrier is in a band or a wide orbital there, which gains too much by exchange with itself in so small a cell. At a charge of −2 it found a state 0.10 eV lower, with a net moment of 1.0 μB, which isn't counted, since its own run didn't stay in it. At a charge of −3 it found a state 0.09 eV lower, with a net moment of 0.0 μB, which isn't counted, since a carrier is in a band or a wide orbital there, which gains too much by exchange with itself in so small a cell.", "With r²SCAN, VASP also relaxed the states that are stable or nearly so in a larger supercell, of 128 atoms whose images lie 16.1 Å apart, and corrected them likewise. That changed their energies by +0.03 eV at +2, −0.02 eV at +1, +0.12 eV at 0 and +0.08 eV at −1. In that cell they and the perfect crystal were last relaxed with four k-points in place of one, which by itself changed their energies by up to 0.08 eV, except that a state with a trapped or a widely spread carrier kept one, and takes that change from a state without it. HSE06 wasn't run in that cell, and its energies at those charges are given the same changes. A still larger cell might move a level by up to as much again, either way. Any other charge takes the change of the nearest one that was repeated.", "As the Fermi level rises through the gap, the defect's charge goes from +1 to 0. (+1/0) isn't settled: at a charge of 0, a further electron may well be held like the one before it, but this method can't show by how much. It isn't known whether the defect can turn negative.", "Counting from the valence-band top, the study from r²SCAN's energies, in the same gap, has (+1/0) at 0.53 eV.", "At a charge of +1, with two unpaired electrons and 92% of the atoms' spin on one Co, it has 10 Ge at 2.47 to 2.91 Å.", "The defect's own relaxation in HSE06 gained 0.09 eV at +3, 0.02 eV at +2, 0.04 eV at +1, 0.00 eV at 0, 0.02 eV at −1, 0.14 eV at −2 and 0.02 eV at −3.", "Where Co has a partly filled d or f shell, its levels are less sure, since its starting structures and spins come from semilocal functionals, and a hybrid too can misplace such a shell.", "These further numbers aren't settled. By HSE06's own states, at +3, +2, +1, 0, −1, −2 and −3, (+1/0) lies 0.22 eV inside the conduction band."], "on DD-RSH-CAM": ["Our DFT code then relaxed the perfect cell and ten of the defect's structures in DD-RSH-CAM, on the same lattice. The perfect cell's atoms hardly moved. The valence-band top is the perfect cell's highest level, moved by DD-RSH-CAM's step from its k-point to the true top, and the gap of 0.7 eV is DD-RSH-CAM's by our DFT code. DD-RSH-CAM's share of exact exchange falls from 100% at short range to 6% at long range, which is the inverse of the crystal's electronic permittivity, and is half way between at 0.4 Å.", "At each structure's end our DFT code searched for a lower electronic state, with the net spin free. The atoms were held in that search, so it can miss a state that is lower only once they have moved. At a charge of +2 the state that counts is that search's, with three unpaired electrons, and lies 0.20 eV below the state with one unpaired electron from which the search began, which is part of its gain on relaxing. At a charge of −1 the state that counts is that search's, with two unpaired electrons, and lies 1.97 eV below the state with no net spin from which the search began, which is part of its gain on relaxing. At a charge of −3 the state that counts is that search's, with two unpaired electrons, and lies 1.67 eV below the state with no net spin from which the search began, which is part of its gain on relaxing.", "With r²SCAN, VASP also relaxed the states that are stable or nearly so in a larger supercell, of 128 atoms whose images lie 16.1 Å apart, and corrected them likewise. That changed their energies by +0.03 eV at +2, −0.02 eV at +1, +0.12 eV at 0 and +0.08 eV at −1. In that cell they and the perfect crystal were last relaxed with four k-points in place of one, which by itself changed their energies by up to 0.08 eV, except that a state with a trapped or a widely spread carrier kept one, and takes that change from a state without it. DD-RSH-CAM wasn't run in that cell, and its energies at those charges are given the same changes. A still larger cell might move a level by up to as much again, either way. Any other charge takes the change of the nearest one that was repeated.", "As the Fermi level rises through the gap, the defect's charge goes from +1 to 0. (+1/0) isn't settled: at a charge of 0, a further electron may well be held like the one before it, but this method can't show by how much. It isn't known whether the defect can turn negative.", "Counting from the valence-band top, the study from r²SCAN's energies, in HSE06's gap of 0.8 eV, has (+1/0) at 0.53 eV. That puts (+1/0) 0.22 eV below HSE06's conduction-band bottom.", "At a charge of +1, with two unpaired electrons and 94% of the atoms' spin on one Co, it has 10 Ge at 2.48 to 2.91 Å.", "In DD-RSH-CAM some of the charge is in a band at a charge of +3 and −2, so those are left out.", "The defect's own relaxation in DD-RSH-CAM gained 0.27 eV at +2, 0.06 eV at +1, 0.15 eV at 0, 2.04 eV at −1 and 1.86 eV at −3.", "Where Co has a partly filled d or f shell, its levels are less sure, since its starting structures and spins come from semilocal functionals, and a hybrid too can misplace such a shell.", "These further numbers aren't settled. By DD-RSH-CAM's own states, at +3, +2, +1, 0, −1, −2 and −3, (+1/0) lies 0.78 eV inside the conduction band. The energy of so spread an electron depends on the cell. At its one k-point, the perfect crystal's lowest empty level lies 0.60 eV above the conduction-band bottom, and the electron gains up to 0.10 eV by exchange with itself."]}, "run_times": ["HSE06 single point, with a search for lower states, in our DFT code (54 atoms): 10 s on one H200.", "HSE06 relaxation, with a search for lower states, in our DFT code, 11 runs (54 to 55 atoms): 13 to 52 s each on one H200.", "HSE06 band edges of the host in our DFT code (2 atoms): 6 s on 16 vCPUs (AMD EPYC).", "DD-RSH-CAM single point, with a search for lower states, in our DFT code (54 atoms): 28 s on one H200.", "DD-RSH-CAM relaxation, with a search for lower states, in our DFT code, 10 runs (54 to 55 atoms): 13 to 129 s each on one H200.", "DD-RSH-CAM band edges of the host in our DFT code (2 atoms): 6 s on 16 vCPUs (AMD EPYC).", "DD-RSH-CAM relaxation, with a search for lower states, in our DFT code (55 atoms): 64 s on one H100.", "HSE06 single point of a reference in our DFT code (2 atoms): 239 s on 8 vCPUs (AMD EPYC).", "r²SCAN single point, with a search for lower states, in our DFT code, 3 runs (54 to 55 atoms): 46 to 181 s each on 8 vCPUs (AMD EPYC).", "r²SCAN single point of a reference in our DFT code (2 atoms): 28 s on 8 vCPUs (AMD EPYC)."]}